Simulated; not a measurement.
{"formula": "CaMg(CO3)2", "space_group": "R-3", "property": "relaxed structure and ground state", "method": {"name": "PBE", "program": "VASP 6.6.1", "in_general": "The crystal is relaxed with density functional theory in VASP, a plane-wave PAW code, using PBE, a GGA functional, with spin. DFT starts from a learned potential's guess (PET-MAD or PET-OMat) where that lies near the starting structure, and from the starting structure too where the guess goes far. A few collinear magnetic orders are tried wherever a moment survives, and the relaxation keeps the starting symmetry unless such an order lowers it. All this is at 0 K, for perfectly ordered crystals, without zero-point energy, spin–orbit coupling, a Hubbard U or long-range dispersion forces. VASP gives the energies, forces and stresses, and our own optimiser moves the atoms and the cell, with the stress corrected for the finite cutoff."}, "structure": {"cell": {"a": 4.854, "c": 16.221}, "sites": [["Ca", "3a", 0, 0, 0], ["Mg", "3b", 0, 0, 0.5], ["C", "6c", 0, 0, 0.2428], ["O", "18f", 0.0322, 0.2815, 0.2439]], "relaxed_in": "PBE", "starting_structure": "a measured one from the Crystallography Open Database", "before_relaxation": {"space_group": "R-3", "cell": {"a": 4.807, "c": 16.002}, "sites": [["Ca", "3a", 0, 0, 0], ["Mg", "3b", 0, 0, 0.5], ["C", "6c", 0, 0, 0.2429], ["O", "18f", 0.0354, 0.2834, 0.2439]]}}, "values": {"volume_Å3_per_atom": 11.03, "density_g_per_cm3": 2.78, "formation_energy_eV_per_atom": -2.155, "band_gap_eV": 5.06, "least_direct_gap_eV": 5.47, "magnetic_order": "none"}, "measured": ["Measured at 297 K: a = 4.807 Å and c = 16.002 Å (Reeder and Markgraf, American Mineralogist 71, 795, 1986; COD 9001004). The relaxed volume is 3.4% larger. In the measured cell, the relaxed fractional coordinates put every atom within 0.02 Å of its measured place."], "notes_on_the_results": {"notes": ["Relaxed CaMg(CO₃)₂: space group R-3, 10 atoms in the primitive cell, 11.03 Å³ per atom, 2.78 g/cm³", "Neighbours: Ca has 6 O at 2.40 Å [CaO₆ octahedron]. Mg has 6 O at 2.11 Å [MgO₆ octahedron]. C has 3 O at 1.30 Å. O has 1 C at 1.30 Å, 1 Mg at 2.11 Å and 1 Ca at 2.40 Å. The shortest Ca–Mg distance is 3.89 Å.", "Formation energy: −2.155 eV per atom, from fcc Ca (space group Fm-3m), hcp Mg (space group P6_3/mmc), graphite (space group P6_3/mmc) and O₂ molecules.", "Magnetism: no moments survive from a start with parallel spins.", "Band gap (PBE): 5.06 eV, indirect, from a point near k = (0.56, −0.13, 0.56) to the zone-boundary point k = (0, 0, 1.5). The least direct gap is 5.47 eV, at the zone-boundary point k = (0, 0.5, 1). Here k is in the reciprocal axes of the conventional cell."]}, "run_times": {"this_calculation": ["VASP, PBE single point, 2 runs (10 atoms): 34 s (196 k-points) and 35 s (4×4×4 k-mesh, spin-polarised, light settings) on 16 vCPUs (AMD EPYC).", "The learned potential PET-OMat, finite-difference Hessian to precondition DFT's relaxation (10 atoms): 9 s on 4 vCPUs (Intel Xeon).", "VASP, PBE relaxation (10 atoms, 4×4×4 k-mesh, 3 steps): 58 s on 16 vCPUs (AMD EPYC).", "VASP, PBE single point with band energies (10 atoms, 98 k-points, bands at 247 k-points): 60 s on 16 vCPUs (AMD EPYC).", "Together these used 50 vCPU-minutes."]}}